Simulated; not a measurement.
{"formula": "PbSiO3", "space_group": "P2/c", "property": "relaxed structure and ground state", "method": {"name": "HSE06", "program": "VASP 6.6.1", "in_general": "The crystal is relaxed with density functional theory in VASP, a plane-wave PAW code, using HSE06, a hybrid functional with a quarter of exact exchange at short range, with spin. DFT starts from a learned potential's guess (PET-MAD or PET-OMat) where that lies near the starting structure, and from the starting structure too where the guess goes far. A few collinear magnetic orders are tried wherever a moment survives, and the relaxation keeps the starting symmetry unless such an order lowers it. All this is at 0 K, for perfectly ordered crystals, without zero-point energy, spin–orbit coupling, a Hubbard U or long-range dispersion forces. VASP gives the energies, forces and stresses, and our own optimiser moves the atoms and the cell, with the stress corrected for the finite cutoff."}, "structure": {"cell": {"a": 11.354, "b": 7.113, "c": 13.101, "beta": 119.86}, "sites": [["Pb", "4g", 0.1305, 0.4525, 0.1786], ["Pb", "4g", 0.2049, 0.1853, 0.8983], ["Pb", "4g", 0.4295, 0.1243, 0.3407], ["Si", "4g", 0.1391, 0.0932, 0.6044], ["Si", "4g", 0.2479, 0.3227, 0.4599], ["Si", "4g", 0.4643, 0.3647, 0.8457], ["O", "2a", 0, 0, 0], ["O", "2f", 0.5, 0.7319, 0.25], ["O", "4g", 0.1069, 0.2127, 0.6943], ["O", "4g", 0.1444, 0.4668, 0.3592], ["O", "4g", 0.1806, 0.2588, 0.5397], ["O", "4g", 0.2484, 0.071, 0.163], ["O", "4g", 0.2755, 0.14, 0.4017], ["O", "4g", 0.3628, 0.4593, 0.2893], ["O", "4g", 0.3886, 0.4364, 0.5453], ["O", "4g", 0.4032, 0.2007, 0.8917]], "relaxed_in": "HSE06", "starting_structure": "a measured one from the Crystallography Open Database", "before_relaxation": {"space_group": "P2/c", "cell": {"a": 11.23, "b": 7.08, "c": 12.951, "beta": 119.57}, "sites": [["Pb", "4g", 0.1292, 0.4333, 0.1739], ["Pb", "4g", 0.199, 0.1959, 0.9001], ["Pb", "4g", 0.4373, 0.1143, 0.3469], ["Si", "4g", 0.1378, 0.093, 0.6086], ["Si", "4g", 0.2494, 0.3176, 0.4616], ["Si", "4g", 0.4641, 0.3746, 0.8461], ["O", "2a", 0, 0, 0], ["O", "2f", 0.5, 0.7249, 0.25], ["O", "4g", 0.1005, 0.2065, 0.6964], ["O", "4g", 0.1399, 0.4503, 0.3538], ["O", "4g", 0.1842, 0.2542, 0.5424], ["O", "4g", 0.2501, 0.0735, 0.171], ["O", "4g", 0.289, 0.1272, 0.4159], ["O", "4g", 0.3626, 0.4442, 0.2868], ["O", "4g", 0.3838, 0.4403, 0.5419], ["O", "4g", 0.3999, 0.2125, 0.8929]]}}, "values": {"volume_Å3_per_atom": 15.29, "density_g_per_cm3": 6.15, "formation_energy_eV_per_atom": -2.237, "magnetic_order": "none"}, "measured": ["Measured at an unlisted temperature: a = 11.230 Å, b = 7.080 Å, c = 12.951 Å and β = 119.57° (Boucher and Peacor, Zeitschrift für Kristallographie 126, 98, 1968; COD 9008141). The relaxed volume is 2.5% larger. In the measured cell, the relaxed fractional coordinates put every atom within 0.20 Å of its measured place. One Pb atom's 3 nearest O in the measured crystal lie at a mean of 2.39 Å, and in the relaxed one the same atoms lie at a mean of 2.33 Å. Either the calculation or the measurement may be at fault, since published coordinates are often much less sure than the cell."], "notes_on_the_results": {"notes": ["Relaxed PbSiO₃: space group P2/c, 60 atoms in the primitive cell, 15.29 Å³ per atom, 6.15 g/cm³", "Neighbours: Pb1 has 5 O (3 at 2.29 to 2.42 and 2 at 2.91 to 2.98 Å) [PbO₃ trigonal pyramid; 1 more O at 3.08 Å]. Pb2 has 4 O at 2.30 to 2.55 Å [PbO₄, all to one side, with angles of 74 to 167°]. Pb3 has 4 O at 2.24 to 2.49 Å [PbO₄, all to one side, with angles of 74 to 155°]. Si1, Si2 and Si3 have 4 O at 1.60 to 1.65 Å [SiO₄ tetrahedron, angles 103 to 116°]. O1 has 2 Si at 1.63 Å (180° apart). O2 and O9 have 2 Si at 1.64 to 1.65 Å (131 to 132° apart). O3, O7, O8 and O10 have 1 Si at 1.61 to 1.64 Å and 2 Pb at 2.26 to 2.49 Å. O4 has 1 Si at 1.62 Å and 3 Pb (1 at 2.29, 1 at 2.55 and 1 at 2.91 Å). O5 has 2 Si at 1.64 and 1.65 Å (150° apart) and 1 Pb at 2.98 Å. O6 has 1 Si at 1.60 Å and 1 Pb at 2.24 Å (Si–O–Pb 136°). The shortest Si–Si distance is 2.99 Å, Pb–Si 3.36 Å and Pb–Pb 3.46 Å.", "Formation energy: −2.237 eV per atom, from fcc Pb (space group Fm-3m), Si (space group Fd-3m) and O₂ molecules.", "Magnetism: no moments.", "r²SCAN had relaxed the crystal to 14.97 Å³ per atom.", "Band gap (HSE06): no result, since the search for the band edges couldn't be completed."]}, "run_times": {"this_calculation": ["The learned potential PET-MAD, first guess at the structure, which DFT may not use (60 atoms): 14 s on 4 vCPUs (Intel Xeon).", "VASP, r²SCAN single point, 4 runs (60 atoms): from 4.4 min (2 k-points) to 25 min (24 k-points) on 16 vCPUs (AMD EPYC), summing to 67 min.", "The learned potential PET-OMat, finite-difference Hessian to precondition DFT's relaxation, 2 runs (60 atoms): 20 to 24 s each on 4 vCPUs (AMD EPYC).", "VASP, r²SCAN relaxation (60 atoms, 9 k-points, 3 steps): 23 min on 16 vCPUs (AMD EPYC).", "VASP, HSE06 relaxation (60 atoms, 2 k-points, 6 steps): 1.9 h on 32 vCPUs (AMD EPYC).", "VASP, r²SCAN single point with band energies (60 atoms, 12 k-points, bands at 116 k-points): 2.2 h on 16 vCPUs (Intel Xeon).", "Together these used 120 vCPU-hours."]}}